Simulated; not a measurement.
{"formula": "Zr2InGa", "space_group": "P4/mmm", "property": "relaxed structure and formation energy", "method": {"name": "r²SCAN", "program": "dft", "known_error": "On alloys and other crystals with few anions or none in our tests, it missed measured formation enthalpies by 0.05 eV per atom and volumes by 1.5% on average. Its competing phases and elements may have used any of our builds. Put on one zero, their energies agreed within 0.13 meV per atom in nine of ten, but about one magnetic run in fifty ended in another state."}, "notes": ["A learned potential took the relaxation's first steps, and DFT finished it. No distortion of lower symmetry was looked for, except any that an order of spins or orbitals brings, so the crystal may be unstable against one.", "The hull is built from a list of measured and predicted phases of these elements, in the same method. Most of those were relaxed by a learned potential and then loosely by DFT, which in a few left the potential's cell as it was.", "In our tests the cohesive energies of 22 transition metals missed by 0.4 eV per atom on average, and a compound carries its elements' errors in proportion.", "The states at the Fermi level are averaged over about 0.1 eV.", "The formation energy is relative to ω-Zr (lower in r²SCAN than its usual form), tetragonal In and α-Ga.", "Our list of phases has no other structure of this formula, so none was compared."], "values": {"formation_energy_eV_per_atom": -0.52, "energy_above_hull_meV_per_atom": 59, "cohesive_energy_eV_per_atom": 4.67, "band_gap_eV": 0.0, "states_at_fermi_level_per_eV_per_atom": 0.57, "unenhanced_sommerfeld_coefficient_mJ_per_K2_per_mol_of_atoms": 1.35, "density_g_per_cm3": 7.51, "volume_Å3_per_atom": 20.29, "magnetic_order": "none", "dimensions_of_bonding": 3, "is_polar": false, "nearest_neighbours_Å": {"Zr–Ga": 2.92, "In–In": 3.08}, "neighbours": {"Zr": "4 Ga at 2.92 Å, 4 Zr at 3.08 Å and 4 In at 3.19 Å [cuboctahedron]", "In": "4 In at 3.08 Å and 8 Zr at 3.19 Å [cuboctahedron]", "Ga": "8 Zr at 2.92 Å and 4 Ga at 3.08 Å [cuboctahedron]"}, "lowest_mixture_of_other_formulas": [{"formula": "ZrGa", "space_group": "I4_1/amd", "share_of_atoms": 0.5, "formation_energy_eV_per_atom": -0.724, "structure_is_from": "the Materials Project"}, {"formula": "ZrIn", "space_group": "P4/mmm", "share_of_atoms": 0.5, "formation_energy_eV_per_atom": -0.434, "structure_is_from": "the Materials Project"}], "energy_above_that_mixture_meV_per_atom": 59}, "structure": {"cell": {"a": 3.082, "c": 8.541}, "sites": [["Zr", "2g", 0, 0, 0.2732], ["In", "1c", 0.5, 0.5, 0], ["Ga", "1d", 0.5, 0.5, 0.5]], "relaxed_in": "r²SCAN", "before_relaxation": {"source": "a calculated one from the Alexandria database", "space_group": "P4/mmm", "cell": {"a": 3.098, "c": 8.583}, "sites": [["Zr", "2g", 0, 0, 0.2737], ["In", "1c", 0.5, 0.5, 0], ["Ga", "1d", 0.5, 0.5, 0.5]]}}, "notes_on_the_results": {"notes": ["No lower state came from starting with parallel or opposed spins. The first, coarse run had moments, which died in the relaxation."]}, "run_times": {"relaxation_and_ground_state": ["The learned potential PET-MAD, first guess at the structure, which DFT may not use (4 atoms): 16 s on 4 vCPUs (AMD EPYC).", "r²SCAN single point, 11 runs: from 5 s (4 atoms, 384 k-points, light settings) to 14 s (8 atoms, 196 k-points, spin-polarised, light settings) on 4 vCPUs (Intel Xeon), summing to 1.7 min.", "r²SCAN relaxation, 2 runs (4 atoms, 432 k-points, spin-polarised, 4 steps): 19 to 20 s each on 4 vCPUs (Intel Xeon).", "r²SCAN relaxation (4 atoms, 2,560 k-points, 5 steps): 21 s on 16 vCPUs (Intel Xeon).", "r²SCAN single point with band energies (4 atoms, 588 k-points, bands at 247 k-points): 10 s on 4 vCPUs (Intel Xeon).", "Together these used 17 vCPU-minutes."]}}